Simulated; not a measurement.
{"formula": "Bi2SeS2", "space_group": "Immm", "property": "spin–orbit splittings at the band edges", "method": {"name": "r²SCAN with spin–orbit coupling", "program": "dft", "known_error": "In our tests on 11 semiconductors with no atom heavier than tellurium, r²SCAN's split-off energies were typically 5% under the measured ones (in Carrier and Wei, arXiv:cond-mat/0403409), while its gaps are usually too narrow, and its spin splittings have had only one test against measurement (Sakano et al., arXiv:1205.3005)."}, "notes": ["The bands, and so the gap, were made self-consistent with spin–orbit coupling, with no atom moved.", "The crystal has an inversion, which with time reversal keeps every level twofold, so no band's spins are split.", "Coordinates of k are in the reciprocal axes of the conventional cell.", "The remaining notes are on the crystal's structure and ground state.", "The ground state's two gaps alone don't show whether spin–orbit coupling has inverted the bands.", "Without spin–orbit coupling, the gap in r²SCAN+rVV10 of a compound of Pb, Bi or Po can be far wider than the real one, as it is in PbTe and Bi₂Te₃.", "With spin–orbit coupling a gap in r²SCAN+rVV10 is usually too narrow, unless the bands are inverted, so it needn't be nearer the real one than the gap without."], "caution": "Some of these results are doubtful; see the notes after them.", "values": {"r²SCAN_gap_without_the_coupling_eV": 1.06, "r²SCAN_gap_with_the_coupling_eV": 0.32, "valence_top_at": "near k = (0, 0.56, 0)", "conduction_bottom_at": "near k = (0, 0.58, 0)", "valence_spin_splitting_meV": 0, "valence_spin_splitting_coefficient_α_eV_Å": 0, "conduction_spin_splitting_meV": 0, "conduction_spin_splitting_coefficient_α_eV_Å": 0}, "structure": {"cell": {"a": 4.083, "b": 5.559, "c": 12.976}, "sites": [["Bi", "4i", 0, 0, 0.1607], ["Se", "2b", 0, 0.5, 0.5], ["S", "4j", 0.5, 0, 0.3082]], "relaxed_in": "r²SCAN+rVV10", "starting_structure": "a calculated one from the Alexandria database"}, "ground_state": {"method": "r²SCAN+rVV10", "program": "dft", "energy_above_hull_meV_per_atom": 81, "magnetic_order": "none"}, "notes_on_the_results": {"notes": ["In so narrow a gap the coupling may have inverted the bands, which this calculation doesn't check.", "Without the coupling, neither edge is a threefold level that lies clear of the other bands, so no split-off energy is given.", "The remaining notes are on the crystal's structure and ground state.", "Another structure of this formula, one built by analogy with a form of Bi₂Te₂Se, in space group R-3m, lies 39 meV per atom below the crystal."]}, "run_times": {"this_property": ["r²SCAN single point, 2 runs (5 atoms): 6 s (64 k-points) and 9 s (243 k-points) on 4 vCPUs (AMD EPYC).", "r²SCAN single point with band energies, 5 runs (5 atoms, 64 k-points): from 6 s (bands at 17 k-points) to 9 s (bands at 98 k-points) on 4 vCPUs (AMD EPYC), summing to 36 s.", "r²SCAN+SOC single point with band energies (5 atoms, 64 k-points, with a search for the band edges over many further k-points): 8 s on 16 vCPUs (AMD EPYC).", "Together these used 5.5 vCPU-minutes."]}}